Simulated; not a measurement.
{"formula": "Pb5Ge3O11", "space_group": "P3", "property": "relaxed structure and ground state", "method": {"name": "r²SCAN+D4", "program": "dft", "in_general": "The crystal is relaxed with density functional theory in a plane-wave PAW code, using r²SCAN+D4, with spin. That is r²SCAN, a meta-GGA functional, with the D4 correction for dispersion forces. DFT starts from a learned potential's guess (PET-MAD or PET-OMat) where that lies near the starting structure, and from the starting structure too where the guess goes far. A few collinear magnetic orders are tried wherever a moment survives, and the relaxation keeps the starting symmetry unless such an order lowers it. All this is at 0 K, for perfectly ordered crystals, without zero-point energy, spin–orbit coupling or a Hubbard U. D4 adds an attraction between pairs of atoms, whose strength goes by their elements, their numbers of neighbours and their estimated charges, and a term for triples. For many elements the pairs' strength can change abruptly with the number of neighbours, which put steps of up to 40 meV per atom in the energies of their measured crystals as we scaled the cells. Such steps turned up with Be, Na, Mg, K, Ca, Cr, Mn, Fe, Co, Ni, Rb, Sr, Tc, Ru, Pd, In, Sn, Cs, Ba, Eu, Re, Os, Tl and Pb, though seldom with some of them. Smaller ones, of up to about 7 meV per atom, also turned up with some of the other elements, most often Mo and W.", "caveats": ["Spin–orbit coupling, which is left out, may narrow this gap. In our tests on 186 insulators with lead, pooled over methods from PBE and r²SCAN to hybrids and G₀W₀, it took 0.3 eV off the gap in the median, and up to 1.4."]}, "notes": ["The dispersion term of r²SCAN+D4 can change abruptly with an atom's number of neighbours. As we scaled measured crystals' cells, this put steps of up to 13 meV per atom in the energies of some with Pb. We didn't check this crystal or its elements' references for such a step. One could make its cell and energy wrong."], "structure": {"cell": {"a": 10.226, "c": 10.709}, "sites": [["Pb", "1a", 0, 0, 0], ["Pb", "1a", 0, 0, 0.3278], ["Pb", "1a", 0, 0, 0.6511], ["Pb", "1b", "1/3", "2/3", 0.3247], ["Pb", "1b", "1/3", "2/3", 0.6659], ["Pb", "1b", "1/3", "2/3", 0.9921], ["Pb", "3d", 0.4004, 0.0655, 0.51], ["Pb", "3d", 0.4106, 0.0824, 0.1444], ["Pb", "3d", 0.4137, 0.3392, 0.8452], ["Ge", "3d", 0.0561, 0.7162, 0.1702], ["Ge", "3d", 0.0518, 0.3271, 0.8315], ["Ge", "3d", 0.0636, 0.7097, 0.4729], ["O", "3d", 0.0216, 0.6216, 0.3199], ["O", "3d", 0.0824, 0.831, 0.8621], ["O", "3d", 0.1508, 0.5256, 0.8307], ["O", "3d", 0.1672, 0.4195, 0.1604], ["O", "3d", 0.1726, 0.1615, 0.4898], ["O", "3d", 0.1918, 0.1442, 0.1611], ["O", "3d", 0.1896, 0.4534, 0.4731], ["O", "3d", 0.2928, 0.0445, 0.692], ["O", "3d", 0.3528, 0.0928, 0.9447], ["O", "3d", 0.4286, 0.4221, 0.0593], ["O", "3d", 0.4321, 0.4297, 0.5852]], "relaxed_in": "r²SCAN+D4", "starting_structure": "a measured one from the Crystallography Open Database", "before_relaxation": {"space_group": "P3", "cell": {"a": 10.229, "c": 10.663}, "sites": [["Pb", "1a", 0, 0, 0], ["Pb", "1a", 0, 0, 0.3237], ["Pb", "1a", 0, 0, 0.6526], ["Pb", "1b", "1/3", "2/3", 0.3255], ["Pb", "1b", "1/3", "2/3", 0.6631], ["Pb", "1b", "1/3", "2/3", 0.9866], ["Pb", "3d", 0.3967, 0.0619, 0.5056], ["Pb", "3d", 0.4098, 0.0801, 0.1395], ["Pb", "3d", 0.4155, 0.3394, 0.8396], ["Ge", "3d", 0.0526, 0.715, 0.1665], ["Ge", "3d", 0.0536, 0.3258, 0.8255], ["Ge", "3d", 0.0627, 0.7098, 0.4707], ["O", "3d", 0.0218, 0.6218, 0.3171], ["O", "3d", 0.0808, 0.8297, 0.8602], ["O", "3d", 0.1507, 0.5223, 0.8276], ["O", "3d", 0.1659, 0.4175, 0.1643], ["O", "3d", 0.1685, 0.1623, 0.491], ["O", "3d", 0.1873, 0.1429, 0.1617], ["O", "3d", 0.1933, 0.4562, 0.4816], ["O", "3d", 0.2938, 0.0454, 0.6898], ["O", "3d", 0.3482, 0.0913, 0.9431], ["O", "3d", 0.425, 0.4213, 0.0585], ["O", "3d", 0.4408, 0.4292, 0.5841]]}}, "values": {"volume_Å3_per_atom": 17.01, "density_g_per_cm3": 7.35, "formation_energy_eV_per_atom": -1.603, "band_gap_eV": 2.77, "least_direct_gap_eV": 2.83, "magnetic_order": "none"}, "measured": ["Measured at 298 K: a = 10.229 Å and c = 10.663 Å (Baikie et al., Acta Crystallographica B, 2010; COD 2104666). The relaxed volume is 0.4% larger. In the measured cell, the relaxed fractional coordinates put every atom within 0.12 Å of its measured place."], "notes_on_the_results": {"notes": ["Relaxed Pb₅Ge₃O₁₁: space group P3, 57 atoms in the primitive cell, 17.01 Å³ per atom, 7.35 g/cm³", "Neighbours: Pb1 has 6 O (3 at 2.47 and 3 at 2.71 Å). Pb2 has 6 O (3 at 2.44 and 3 at 2.51 Å) [distorted PbO₆ trigonal prism]. Pb3, Pb5 and Pb6 have 6 O (3 at 2.42 to 2.45 and 3 at 2.82 to 2.87 Å) [3 more O at 3.18 to 3.20 Å]. Pb4 has 9 O (3 at 2.50, 3 at 2.84 and 3 at 2.98 Å). Pb7 has 4 O (3 at 2.19 to 2.30 and 1 at 2.95 Å) [PbO₃ trigonal pyramid; 1 more O at 3.30 Å]. Pb8 has 4 O (2 at 2.24, 1 at 2.38 and 1 at 2.62 Å) [PbO₄, all to one side, with angles of 77 to 161°]. Pb9 has 5 O at 2.20 to 2.91 Å [1 more O at 3.09 Å]. Ge1, Ge2 and Ge3 have 4 O at 1.73 to 1.81 Å [GeO₄ tetrahedron, angles 102 to 115°]. O1 has 2 Ge at 1.81 Å (127° apart) and 1 Pb at 2.98 Å. O2, O8 and O11 have 1 Ge at 1.74 to 1.75 Å and 2 Pb (1 at 2.19 to 2.28 and 1 at 2.71 to 2.91 Å). O3 and O6 have 1 Ge at 1.74 to 1.76 Å and 3 Pb at 2.42 to 2.67 Å. O4 has 1 Ge at 1.75 Å and 3 Pb (1 at 2.24, 1 at 2.84 and 1 at 2.87 Å). O5 and O7 have 1 Ge at 1.73 to 1.77 Å and 3 Pb (2 at 2.30 to 2.50 and 1 at 2.82 to 2.95 Å). O9 has 1 Ge at 1.76 Å and 2 Pb at 2.24 and 2.51 Å. O10 has 1 Ge at 1.75 Å and 2 Pb at 2.38 and 2.42 Å. The shortest Ge–Ge distance is 3.24 Å, Pb–Ge 3.40 Å and Pb–Pb 3.46 Å.", "Formation energy: −1.603 eV per atom, from fcc Pb (space group Fm-3m), Ge (space group Fd-3m) and O₂ molecules.", "Magnetism: no moments survive from a start with parallel spins.", "Band gap (r²SCAN+D4): 2.77 eV, indirect, from A to L. The least direct gap is 2.83 eV, at L. Spin–orbit coupling, which is left out, may narrow this gap. In our tests on 186 insulators with lead, pooled over methods from PBE and r²SCAN to hybrids and G₀W₀, it took 0.3 eV off the gap in the median, and up to 1.4."]}, "run_times": {"this_calculation": ["The learned potential PET-MAD, first guess at the structure, which DFT may not use (57 atoms): 19 s on 4 vCPUs (Intel Xeon).", "r²SCAN+D4 single point, 2 runs (57 atoms): 29 s (4×4×4 k-mesh) and 34 s (12 k-points, spin-polarised) on 16 vCPUs.", "r²SCAN+D4 relaxation (57 atoms, 12 k-points, 9 steps): 28 s on 16 vCPUs (AMD EPYC).", "r²SCAN+D4 single point with band energies, 2 runs (57 atoms, 12 k-points): 44 s (bands at 14 k-points) and 58 s (bands at 15 k-points) on 16 vCPUs (Intel Xeon).", "Together these used 53 vCPU-minutes."]}}